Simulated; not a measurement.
{"formula": "Tl3HgCd2F9", "space_group": "P-3m1", "property": "band gap", "method": {"name": "HSE06, without phonons or spin–orbit coupling, but for the values that name the coupling", "program": "dft", "known_error": "In our tests on ten halides of Tl or Pb, HSE06 without spin–orbit coupling missed the measured gap by 0.3 eV on average, either way."}, "notes": ["The change that spin–orbit coupling makes to the gap is from HSE06 made self-consistent with it.", "In our tests on five halides of Tl or Pb, HSE06's gap with the coupling was 0.4 to 1.0 eV narrower than the measured one."], "values": {"band_gap_eV": 4.72, "gap_type": "indirect", "valence_top_at": "M", "conduction_bottom_at": "L", "least_direct_gap_eV": 5.03, "least_direct_gap_at": "A", "band_gap_with_spin_orbit_eV": 4.54, "least_direct_gap_with_spin_orbit_eV": 4.91}, "structure": {"cell": {"a": 6.296, "c": 7.69}, "sites": [["Tl", "1a", 0, 0, 0], ["Tl", "2d", "1/3", "2/3", 0.3469], ["Hg", "1b", 0, 0, 0.5], ["Cd", "2d", "1/3", "2/3", 0.8404], ["F", "3e", 0.5, 0, 0], ["F", "6i", 0.1716, 0.8284, 0.6678]], "relaxed_in": "r²SCAN", "starting_structure": "a calculated one from the Alexandria database"}, "ground_state": {"method": "r²SCAN", "program": "dft", "energy_above_hull_meV_per_atom": 28, "band_gap_eV": 3.53, "band_gap_with_spin_orbit_eV": 3.36, "magnetic_order": "none"}, "run_times": {"this_property": ["HSE06 single point with band energies, 2 runs (15 atoms, 18 k-points): 13 s (bands at 4 k-points) and 15 s (bands at 2 k-points) on 16 vCPUs (AMD EPYC).", "HSE06+SOC single point with band energies (15 atoms, 18 k-points, bands at 2 k-points): 46 s on 32 vCPUs (AMD EPYC).", "Together these used 32 vCPU-minutes."]}}